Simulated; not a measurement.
{"formula": "C4H13NO6P2Zn", "space_group": "P-1", "property": "relaxed structure and formation energy", "method": {"name": "r²SCAN+rVV10", "program": "dft", "known_error": "On molecular and organic crystals with hydrogen in our tests, none with a Hubbard U, it put 14 formation energies 0.1 eV per atom below their measured enthalpies, and made volumes 5% too small, on average. Its competing phases and elements may have used any of our builds. Put on one zero, their energies agreed within 0.13 meV per atom in nine of ten, but about one magnetic run in fifty ended in another state."}, "notes": ["The hull is built from a list of measured and predicted phases of these elements, in the same method. Most of those were relaxed by a learned potential and then loosely by DFT, which in a few left the potential's cell as it was.", "The formation energy leaves out zero-point energy, which matters with so much hydrogen, and in our tests those of compounds rich in N–H bonds lay 0.06 to 0.19 eV per atom below their measured enthalpies.", "The groups are judged by their atoms' distances, and leave out bonds to metals.", "A label such as H1 counts that element's sites, in the structure's order.", "The formation energy is relative to N₂ molecules, H₂ molecules, hcp Zn, graphite, black P (measured enthalpies usually start from red P or else from white P, which lies higher) and O₂ molecules.", "Our list of phases has no other structure of this formula, so none was compared.", "The gap in r²SCAN+rVV10 is typically 20 to 30% too narrow, by our tests."], "values": {"formation_energy_eV_per_atom": -0.921, "energy_above_hull_meV_per_atom": 24, "cohesive_energy_eV_per_atom": 4.32, "band_gap_eV": 5.54, "gap_is_direct": false, "least_direct_gap_eV": 5.86, "density_g_per_cm3": 2.05, "volume_Å3_per_atom": 8.94, "magnetic_order": "none", "covalent_groups_of_non_metals_per_formula_unit": {"NH4": 1, "C4H9O6P2": 1}, "dimensions_of_bonding": 2, "is_polar": false, "nearest_neighbours_Å": {"H–O": 1.0, "N–H": 1.03, "H–C": 1.09, "P–O": 1.52, "Zn–O": 1.91}, "neighbours": {"N": "4 H (3 at 1.03 and 1 at 1.04 Å)", "H1, H3, H4, H7, H8, H9, H12 and H13": "1 C at 1.09 to 1.10 Å", "H2 and H10": "1 N at 1.03 Å, facing 1 O at 1.91 to 1.92 Å (N–H···O 166 to 176°)", "H5": "1 N at 1.04 Å, facing 1 O at 1.73 Å (N–H···O 173°)", "H6": "1 N at 1.03 Å, facing 1 O at 2.12 Å (N–H···O 153°)", "H11": "1 O at 1.00 Å, facing 1 O at 1.69 Å (O–H···O 172°)", "Zn": "4 O at 1.91 to 1.97 Å [ZnO₄ tetrahedron, angles 93 to 128°]", "C1 and C4": "2 H at 1.09 to 1.10 Å (107° apart), 1 C at 1.53 Å and 1 P at 1.79 to 1.80 Å (C–C–P 112 to 117°)", "C2 and C3": "2 H at 1.09 to 1.10 Å (106 to 108° apart) and 2 C at 1.53 Å (C–C–C 110 to 113°)", "P1 and P2": "3 O at 1.52 to 1.59 Å and 1 C at 1.79 to 1.80 Å", "O1": "1 P at 1.52 Å", "O2, O3, O4 and O5": "1 P at 1.52 to 1.55 Å and 1 Zn at 1.91 to 1.97 Å (P–O–Zn 118 to 142°)", "O6": "1 H at 1.00 Å and 1 P at 1.59 Å"}, "shortest_distances_of_other_pairs_Å": {"Zn–Zn": 3.78}, "lowest_mixture_of_other_formulas": [{"formula": "CH4", "space_group": "I-43m", "share_of_atoms": 0.417, "formation_energy_eV_per_atom": -0.258, "structure_is_from": "the Materials Project"}, {"formula": "(NH4)4P4O12", "space_group": "Cmce", "share_of_atoms": 0.306, "formation_energy_eV_per_atom": -1.334, "structure_is_from": "the Materials Project"}, {"formula": "Zn2P2O7", "space_group": "C2/c", "share_of_atoms": 0.17, "formation_energy_eV_per_atom": -2.228, "structure_is_from": "the Materials Project"}, {"formula": "C", "share_of_atoms": 0.065}, {"formula": "NH4ZnPO4", "space_group": "P6_3", "share_of_atoms": 0.034, "formation_energy_eV_per_atom": -1.46}, {"formula": "ZnP2", "space_group": "P4_32_12", "share_of_atoms": 0.009, "formation_energy_eV_per_atom": -0.312, "structure_is_from": "the Materials Project"}], "energy_above_that_mixture_meV_per_atom": 24}, "measured": ["Measured at 130 K: a = 4.885 Å, b = 9.986 Å, c = 10.432 Å, α = 92.92°, β = 98.42° and γ = 90.80° (Fu et al., Crystal Growth & Design, 2007; COD 4504128). The relaxed volume is 4.0% smaller. In the measured cell, the relaxed fractional coordinates put every atom but H within 0.15 Å of its measured place, and every H within 0.29 Å. A measured place of H is often rough, above all where it was found with X-rays, which hardly see H and put it too near the atom that it is bonded to.", "Measured: volume 9.31 Å³/atom (130 K, diffraction)."], "structure": {"cell": {"a": 4.802, "b": 9.891, "c": 10.291, "alpha": 94.08, "beta": 97.98, "gamma": 90.57}, "sites": [["N", "2i", 0.1504, 0.0557, 0.1905], ["H", "2i", 0.0593, 0.4176, 0.3471], ["H", "2i", -0.0084, 0.0608, 0.2485], ["H", "2i", 0.0974, 0.6247, 0.2287], ["H", "2i", 0.066, 0.4841, 0.9037], ["H", "2i", 0.1059, 0.1194, 0.114], ["H", "2i", 0.1583, 0.9579, 0.1508], ["H", "2i", 0.1839, 0.6761, 0.7683], ["H", "2i", 0.2618, 0.579, 0.4858], ["H", "2i", 0.3118, 0.3953, 0.6527], ["H", "2i", 0.3384, 0.0826, 0.2482], ["H", "2i", 0.32, 0.7267, 0.0068], ["H", "2i", 0.4676, 0.3408, 0.4013], ["H", "2i", 0.5032, 0.4904, 0.7888], ["Zn", "2i", 0.3504, 0.1116, 0.6288], ["C", "2i", 0.1068, 0.4073, 0.827], ["C", "2i", 0.1658, 0.5988, 0.6859], ["C", "2i", 0.292, 0.4681, 0.7362], ["C", "2i", 0.3041, 0.6498, 0.5732], ["P", "2i", 0.1809, 0.8135, 0.5288], ["P", "2i", 0.2347, 0.2608, 0.9079], ["O", "2i", 0.001, 0.2097, 0.9785], ["O", "2i", 0.1406, 0.1914, 0.4827], ["O", "2i", 0.2666, 0.8484, 0.3973], ["O", "2i", 0.3039, 0.9155, 0.6441], ["O", "2i", 0.3391, 0.1554, 0.8126], ["O", "2i", 0.5044, 0.6924, 0.986]], "relaxed_in": "r²SCAN+rVV10", "before_relaxation": {"source": "a measured one from the Crystallography Open Database", "space_group": "P-1", "cell": {"a": 4.885, "b": 9.986, "c": 10.432, "alpha": 92.92, "beta": 98.42, "gamma": 90.8}, "sites": [["N", "2i", 0.1504, 0.0585, 0.193], ["H", "2i", 0.007, 0.413, 0.341], ["H", "2i", 0.016, 0.069, 0.239], ["H", "2i", 0.05, 0.614, 0.211], ["H", "2i", 0.083, 0.474, 0.9], ["H", "2i", 0.123, 0.112, 0.124], ["H", "2i", 0.148, 0.975, 0.169], ["H", "2i", 0.187, 0.664, 0.758], ["H", "2i", 0.281, 0.596, 0.506], ["H", "2i", 0.318, 0.406, 0.667], ["H", "2i", 0.326, 0.077, 0.241], ["H", "2i", 0.362, 0.729, 0.008], ["H", "2i", 0.48, 0.34, 0.398], ["H", "2i", 0.497, 0.486, 0.784], ["Zn", "2i", 0.3456, 0.1111, 0.626], ["C", "2i", 0.1227, 0.4072, 0.8307], ["C", "2i", 0.1768, 0.599, 0.6883], ["C", "2i", 0.3015, 0.4693, 0.739], ["C", "2i", 0.3139, 0.6529, 0.5779], ["P", "2i", 0.1895, 0.8142, 0.5303], ["P", "2i", 0.2416, 0.2563, 0.9046], ["O", "2i", 0.014, 0.2046, 0.9743], ["O", "2i", 0.1262, 0.193, 0.4844], ["O", "2i", 0.2787, 0.849, 0.4016], ["O", "2i", 0.3042, 0.9158, 0.6423], ["O", "2i", 0.3318, 0.1562, 0.8065], ["O", "2i", 0.4966, 0.7048, 0.9916]]}}, "notes_on_the_results": {"notes": ["DFT reaches this structure both by itself and after a learned potential has taken the relaxation's first steps. No distortion of lower symmetry was looked for, except any that an order of spins or orbitals brings, so the crystal may be unstable against one.", "Through its 4 O, Zn shares corners with 4 P. Through its 1 C and 3 O, P1 shares corners with 3 Zn. Through its 1 C and 3 O, P2 shares a corner with 1 Zn. That count leaves out N.", "The strongest bonds, judged by their lengths, form layers and separate NH₄ groups, and the shortest contact between those is H–O at 1.73 Å. Between atoms other than H it is N–O at 2.77 Å.", "The relaxed crystal is itself among the listed phases, and the Materials Project or the COD lists a sample in its space group.", "No moments survive from a start with parallel spins.", "The band gap is indirect, from the zone-boundary point k = (0.5, 0, 0) to Γ. The least direct gap lies at Γ. Here k is in the reciprocal axes of the conventional cell."]}, "run_times": {"relaxation_and_ground_state": ["The learned potential PET-MAD, first guess at the structure, which DFT may not use (54 atoms): 19 s on 4 vCPUs (Intel Xeon).", "r²SCAN+rVV10 single point, 2 runs (54 atoms, 20 k-points, spin-polarised): 13 to 14 s each on 16 vCPUs (AMD EPYC).", "r²SCAN+rVV10 relaxation, 4 runs (54 atoms): from 19 s (12 k-points, 9 steps) to 35 s (20 k-points, 13 steps) on 16 vCPUs (AMD EPYC), summing to 1.8 min.", "r²SCAN+rVV10 single point with band energies, 2 runs (54 atoms, 20 k-points): 14 s (bands at 23 k-points) and 28 s (bands at 87 k-points) on 16 vCPUs (AMD EPYC).", "Together these used 48 vCPU-minutes."]}}